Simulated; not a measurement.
{"formula": "Rb2ReBr4F2", "space_group": "C2/m", "property": "magnetic ground state among collinear orders", "method": {"name": "r²SCAN+rVV10", "program": "dft", "known_error": "On insulators without a U in our tests, it told rightly whether a magnet has a net moment or is an antiferromagnet in 124 of 135, missed measured ordered moments by 0.4 μB on average, and gave an order to 9 of 22 that really have none. Its competing phases and elements may have used any of our builds. Put on one zero, their energies agreed within 0.13 meV per atom in nine of ten, but about one magnetic run in fifty ended in another state."}, "notes": ["The moments are spins alone, and a site's is that within a sphere whose radius is about 0.4 of its atom's shortest bond. That holds only a third to three quarters of a 4d or 5d ion's spin.", "The values with spin–orbit coupling rest on a further run, with no atom moved and the spins started along c. All the others leave it out.", "Without a U, the gap in r²SCAN+rVV10 of a compound with moments on an open d shell can be several times too narrow.", "With spin–orbit coupling a gap in r²SCAN+rVV10 is usually too narrow, so it needn't be nearer the real one than the gap without.", "The magnetic orders were compared without spin–orbit coupling, which is strong on Re, and can change which is lowest."], "caution": "Some of these results are doubtful; see the notes after them.", "values": {"magnetic_order": "antiferromagnetic", "kind_of_order_is_decided_in_this_method": true, "net_moment_μB_per_formula_unit": 0.0, "site_moments_μB": {"Re": [1.37, -1.37], "F": [0.1, -0.1]}, "with_spin_orbit": {"sizes_of_spin_moments_μB": {"Re": 1.34}}, "without_it_on_the_same_k_points": {"sizes_of_spin_moments_μB": {"Re": 1.37}}, "list_of_orders": [{"order": "the ground state's order (spins opposed in half of the Re–Re pairs at 7.00 Å and all at 7.27 Å)", "energy_meV_per_magnetic_atom": -8.2}, {"order": "spins opposed in half of the Re–Re pairs at 7.00 Å and half at 7.27 Å", "energy_meV_per_magnetic_atom": -5.3}, {"order": "spins opposed in all of the Re–Re pairs at 7.00 Å and none at 7.27 Å", "energy_meV_per_magnetic_atom": -1.6}, {"order": "parallel spins", "energy_meV_per_magnetic_atom": 0}]}, "structure": {"cell": {"a": 11.938, "b": 7.275, "c": 7.269, "beta": 127.33}, "sites": [["Rb", "4i", 0.2504, 0, 0.6937], ["Re", "2a", 0, 0, 0], ["Br", "8j", 0.0357, 0.2442, 0.7939], ["F", "4i", 0.2009, 0, 0.2603]], "relaxed_in": "r²SCAN+rVV10", "starting_structure": "a calculated one from the Alexandria database"}, "ground_state": {"method": "r²SCAN+rVV10", "program": "dft", "energy_above_hull_meV_per_atom": 42}, "notes_on_the_results": {"notes": ["By their coarse meshes of k-points, the list's energies can be several meV off.", "Spins are opposed in half of the Re–Re pairs at 7.00 Å and in all at 7.27 Å. The spins form alternating (1 1 −1) layers, 5.1 Å apart. With its spins parallel, the net moment is 3.00 μB per formula unit, which counts the spin outside the spheres too.", "This is the lowest state found from seven collinear starts. The list's distances and energies, per Re, are from rougher runs with fewer k-points, on the structure relaxed from parallel spins. With the full k-points, and relaxed only where that promised a gain, this state lies 8.3 meV per Re below parallel spins. Relaxing this order promised next to no gain, so its structure is the one to which the parallel start relaxed. The list leaves out the state without moments, which lies at +1283."]}}